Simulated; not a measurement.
{"formula": "Sc6PTe5", "space_group": "C2/m", "property": "relaxed structure and formation energy", "method": {"name": "r²SCAN", "program": "dft", "known_error": "On compounds other than oxides and halides in our tests, it missed measured formation enthalpies by 0.06 eV per atom and volumes by 1.6% on average. Its competing phases and elements may have used any of our builds. Put on one zero, their energies agreed within 0.13 meV per atom in nine of ten, but about one magnetic run in fifty ended in another state."}, "notes": ["A learned potential took the relaxation's first steps, and DFT finished it. No distortion of lower symmetry was looked for, except any that an order of spins or orbitals brings, so the crystal may be unstable against one.", "The values with spin–orbit coupling rest on a further run, with no atom moved and the spins started along c. All the others leave it out.", "The hull is built from a list of measured and predicted phases of these elements, in the same method. Most of those were relaxed by a learned potential and then loosely by DFT, which in a few left the potential's cell as it was.", "In our tests the cohesive energies of 22 transition metals missed by 0.4 eV per atom on average, and a compound carries its elements' errors in proportion.", "The states at the Fermi level are averaged over about 0.1 eV.", "A label such as Sc1 counts that element's sites, in the structure's order.", "The formation energy is relative to hcp Sc (ferromagnetic in r²SCAN, unlike the real metal; the moments lower that metal by about 40 meV per Sc atom), black P (measured enthalpies usually start from red P or else from white P, which lies higher) and trigonal Te.", "Our list of phases has no other structure of this formula, so none was compared."], "caution": "Some of these results are doubtful; see the notes after them.", "values": {"formation_energy_eV_per_atom": -1.42, "energy_above_hull_meV_per_atom": 13, "cohesive_energy_eV_per_atom": 4.66, "band_gap_eV": 0.0, "states_at_fermi_level_per_eV_per_atom": 0.54, "unenhanced_sommerfeld_coefficient_mJ_per_K2_per_mol_of_atoms": 1.27, "density_g_per_cm3": 5.29, "volume_Å3_per_atom": 24.57, "magnetic_order": "ferromagnetic", "kind_of_order_is_decided_in_this_method": false, "net_moment_μB_per_formula_unit": 0.78, "formation_energy_with_spin_orbit_eV_per_atom": -1.412, "band_gap_with_spin_orbit_eV": 0.0, "dimensions_of_bonding": 3, "is_polar": false, "nearest_neighbours_Å": {"Sc–P": 2.53, "Sc–Te": 2.92}, "neighbours": {"Sc1": "1 P at 2.55 Å, 5 Te (2 at 2.96, 2 at 2.97 and 1 at 3.26 Å) and 4 Sc (2 at 3.55 and 2 at 3.64 Å) [ScPTe₅ octahedron, uneven bonds, angles 82 to 98°]", "Sc2": "1 P at 2.53 Å, 5 Te at 2.92 to 3.21 Å and 4 Sc at 3.55 to 3.64 Å [ScPTe₅ octahedron, uneven bonds, angles 82 to 99°]", "P": "6 Sc (4 at 2.53 and 2 at 2.55 Å)", "Te1": "6 Sc (4 at 2.92 and 2 at 3.26 Å)", "Te2": "6 Sc (2 at 2.95, 2 at 2.96 and 2 at 2.97 Å)", "Te3": "6 Sc (2 at 2.92, 2 at 2.96 and 2 at 3.21 Å)"}, "lowest_mixture_of_other_formulas": [{"formula": "ScTe", "space_group": "P6_3/mmc", "share_of_atoms": 0.667, "formation_energy_eV_per_atom": -1.342, "structure_is_from": "the Materials Project"}, {"formula": "Sc2PTe", "space_group": "P6_3/mmc", "share_of_atoms": 0.333, "formation_energy_eV_per_atom": -1.615, "structure_is_by_analogy": true}], "energy_above_that_mixture_meV_per_atom": 13}, "structure": {"cell": {"a": 7.133, "b": 12.353, "c": 7.096, "beta": 109.42}, "sites": [["Sc", "4i", 0.2115, 0, 0.7725], ["Sc", "8j", 0.2173, 0.1443, 0.2212], ["P", "2a", 0, 0, 0], ["Te", "2d", 0, 0.5, 0.5], ["Te", "4g", 0, 0.3347, 0], ["Te", "4h", 0, 0.1753, 0.5]], "relaxed_in": "r²SCAN", "before_relaxation": {"source": "a guess, made by putting other elements into another crystal's structure, and relaxing or resizing it with learned potentials", "space_group": "C2/m", "cell": {"a": 7.14, "b": 12.347, "c": 7.117, "beta": 109.32}, "sites": [["Sc", "4i", 0.2132, 0, 0.7715], ["Sc", "8j", 0.2175, 0.1446, 0.2202], ["P", "2a", 0, 0, 0], ["Te", "2d", 0, 0.5, 0.5], ["Te", "4g", 0, 0.3345, 0], ["Te", "4h", 0, 0.175, 0.5]]}}, "notes_on_the_results": {"notes": ["Through its 1 P and 5 Te, each Sc shares edges with 12 Sc, and corners with 6 Sc (Sc–P/Te–Sc 165 to 180°).", "The relaxed crystal is itself among the listed phases, one built by analogy with a form of Sc₆GaTe₅.", "The magnetic order is undecided, since no order with opposed spins was tried. DFT often gives a metal weak moments that the real one lacks, so this one's may not be real.", "Its states at the Fermi level have no value with spin–orbit coupling, since the ground state and the further runs with it and without it don't all have the same net moment, which may or may not be the coupling's doing."]}, "run_times": {"relaxation_and_ground_state": ["The learned potential PET-MAD, first guess at the structure, which DFT may not use (12 atoms): 13 s on 4 vCPUs (AMD EPYC).", "r²SCAN single point, 2 runs (12 atoms): 20 s (36 k-points, spin-polarised) and 20 s (5×5×5 k-mesh, light settings) on 4 vCPUs.", "r²SCAN single point, 4 runs (12 atoms): from 9 s (5×5×5 k-mesh, spin-polarised, light settings) to 29 s (288 k-points, spin-polarised) on 16 vCPUs (AMD EPYC), summing to 62 s.", "r²SCAN relaxation (12 atoms, 135 k-points, spin-polarised, 4 steps): 25 s on 16 vCPUs (AMD EPYC).", "r²SCAN single point with band energies (12 atoms, 288 k-points, bands at 260 k-points, spin-polarised): 57 s on 16 vCPUs (AMD EPYC).", "r²SCAN single point with density of states, 2 runs (12 atoms, 4×4×4 k-mesh, 8×8×8 k-mesh for the density of states, spin-polarised): 24 to 29 s each on 16 vCPUs (AMD EPYC).", "r²SCAN+SOC single point with density of states (12 atoms, 4×4×4 k-mesh, 8×8×8 k-mesh for the density of states): 94 s on 16 vCPUs (AMD EPYC).", "Together these used 81 vCPU-minutes."]}}